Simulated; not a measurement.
{"formula": "Nb4GeC2Sb", "space_group": "P-6m2", "property": "electric field gradients and quadrupole couplings", "method": {"name": "r²SCAN", "program": "dft", "known_error": "In our tests on 74 crystals, 83 quadrupole couplings of various elements lay typically 10% from the measured ones, and within 25% four times in five, though small ones can be far off."}, "notes": ["The gradients are for atoms at rest. Vzz is the tensor's principal value of largest size. A coupling is the size of eQVzz/h, for the isotope's tabulated quadrupole moment Q (Stone, IAEA, INDC(NDS)-0833, 2021). A site's number counts its element's sites in the structure's order.", "Spin–orbit coupling is left out, which can move the gradients at and beside Sb. In our tests it moved some heavy elements' by next to nothing, and Bi's in Bi₂Se₃ by over half.", "At Nb1, Nb2, Ge and C, a coarser mesh of k-points may change the gradient by up to a quarter, or by 0.04 × 10²¹ V/m² where it is small."], "values": {"sites": {"Nb1": {"Vzz_1e21_V_per_m2": 2.42, "asymmetry": 0.0, "isotope": "93Nb", "quadrupole_coupling_size_MHz": 18.7, "highest_NQR_line_MHz": 3.12}, "Nb2": {"Vzz_1e21_V_per_m2": -0.7, "asymmetry": 0.0, "isotope": "93Nb", "quadrupole_coupling_size_MHz": 5.45, "highest_NQR_line_MHz": 0.908}, "Ge": {"Vzz_1e21_V_per_m2": -12.8, "asymmetry": 0.0, "isotope": "73Ge", "quadrupole_coupling_size_MHz": 60.6, "highest_NQR_line_MHz": 10.1}, "C": {"Vzz_1e21_V_per_m2": 0.08, "asymmetry": 0.0}, "Sb": {"Vzz_1e21_V_per_m2": -16.1, "asymmetry": 0.0, "Vzz_axis": "along c", "isotope": "121Sb", "quadrupole_coupling_size_MHz": 212, "highest_NQR_line_MHz": 63.5}}}, "structure": {"cell": {"a": 3.318, "c": 12.705}, "sites": [["Nb", "2g", 0, 0, 0.3289], ["Nb", "2h", "1/3", "2/3", 0.1514], ["Ge", "1a", 0, 0, 0], ["C", "2i", "2/3", "1/3", 0.2415], ["Sb", "1d", "1/3", "2/3", 0.5]], "relaxed_in": "r²SCAN", "starting_structure": "a calculated one from the Open Quantum Materials Database"}, "ground_state": {"method": "r²SCAN", "program": "dft", "energy_above_hull_meV_per_atom": 63, "magnetic_order": "none"}, "notes_on_the_results": {"notes": ["By Löwdin's projections, Sb's p orbital along the axis of Vzz holds 1.27 electrons, and the two across it 1.10 each on average. These counts move charge from anions to cations, so they compare only between sites with like neighbours, and to about 0.03 electron. In our tests an imbalance of under 0.2 electron followed the gradient poorly."]}, "run_times": {"this_property": ["r²SCAN single point with electric field gradients (8 atoms, 4,375 k-points): 17 s on 16 vCPUs (AMD EPYC).", "r²SCAN single point with electric field gradients (8 atoms, 1,805 k-points): 32 s on 4 vCPUs (AMD EPYC).", "r²SCAN single point (8 atoms, 900 k-points): 25 s on 4 vCPUs (AMD EPYC).", "Together these used 8.3 vCPU-minutes."]}}